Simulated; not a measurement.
{"formula": "TlAgMgF6", "space_group": "P4_2nm", "property": "electric field gradients and quadrupole couplings", "method": {"name": "r²SCAN", "program": "dft", "known_error": "In our tests on 74 crystals, 83 quadrupole couplings of various elements lay typically 10% from the measured ones, and within 25% four times in five, though small ones can be far off."}, "notes": ["The gradients are for atoms at rest. Vzz is the tensor's principal value of largest size. A coupling is the size of eQVzz/h, for the isotope's tabulated quadrupole moment Q (Stone, IAEA, INDC(NDS)-0833, 2021). A site's number counts its element's sites in the structure's order.", "Spin–orbit coupling is left out, which can move the gradients at and beside Tl. In our tests it moved some heavy elements' by next to nothing, and Bi's in Bi₂Se₃ by over half.", "We haven't compared a gradient at Tl with measurement, so the known error doesn't cover it.", "The remaining notes are on the crystal's structure and ground state.", "r²SCAN puts Cu's and Ag's filled d levels too high, so such a compound's gap is typically 1 to 2 eV too narrow, and can close."], "values": {"sites": {"Tl": {"Vzz_1e21_V_per_m2": 6.46, "asymmetry": 0.39}, "Ag": {"Vzz_1e21_V_per_m2": -3.09, "asymmetry": 0.7}, "Mg": {"Vzz_1e21_V_per_m2": 0.37, "asymmetry": 0.34, "Vzz_axis": "at right angles to c", "isotope": "25Mg", "quadrupole_coupling_size_MHz": 1.78, "highest_NQR_line_MHz": 0.521}, "F1": {"Vzz_1e21_V_per_m2": 8.14, "asymmetry": 0.79}, "F2": {"Vzz_1e21_V_per_m2": 10.6, "asymmetry": 0.51}, "F3": {"Vzz_1e21_V_per_m2": 10.1, "asymmetry": 0.6}}}, "structure": {"cell": {"a": 5.084, "c": 10.063}, "sites": [["Tl", "2a", 0, 0, 0], ["Ag", "2a", 0, 0, 0.3299], ["Mg", "2a", 0, 0, 0.663], ["F", "4c", 0.1748, 0.1748, 0.8204], ["F", "4c", 0.2004, 0.2004, 0.5248], ["F", "4c", 0.2243, 0.2243, 0.1464]], "relaxed_in": "r²SCAN", "starting_structure": "a calculated one from the Alexandria database"}, "ground_state": {"method": "r²SCAN", "program": "dft", "energy_above_hull_meV_per_atom": 47, "magnetic_order": "none"}, "run_times": {"this_property": ["r²SCAN single point with electric field gradients (18 atoms, 144 k-points): 56 s on 4 vCPUs (Intel Xeon)."]}}